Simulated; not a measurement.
{"formula": "Co2O(CO3)2", "space_group": "C2", "property": "relaxed structure and formation energy", "method": {"name": "r²SCAN+U (U = 2.3 eV on Co)", "program": "dft", "known_error": "On oxides and halides with a U in our tests, it missed measured formation enthalpies by 0.03 eV per atom and volumes by 1% on average. Its competing phases and elements may have used any of our builds. Put on one zero, their energies agreed within 0.13 meV per atom in nine of ten, but about one magnetic run in fifty ended in another state."}, "notes": ["The hull is built from a list of measured and predicted phases of these elements, in the same method. Most of those were relaxed by a learned potential and then loosely by DFT, which in a few left the potential's cell as it was.", "The energies of the metals with a U, and of O₂, F₂ and Cl₂, each have a shift that is fitted to measured formation enthalpies.", "A label such as Co1 counts that element's sites, in the structure's order.", "The formation energy is relative to Co's fitted energy, graphite and O₂'s fitted energy.", "In our tests on oxides, the gap in r²SCAN with a U missed measured ones by 0.5 eV on average, and was about as often too wide as too narrow.", "r²SCAN+U can choose the wrong magnetic order, or give one to a crystal that really has none."], "caution": "Some of these results are doubtful; see the notes after them.", "values": {"formation_energy_eV_per_atom": -1.233, "energy_above_hull_meV_per_atom": 152, "band_gap_eV": 1.7, "gap_is_direct": false, "least_direct_gap_eV": 1.72, "density_g_per_cm3": 2.31, "volume_Å3_per_atom": 16.56, "magnetic_order": "antiferromagnetic", "kind_of_order_is_decided_in_this_method": true, "net_moment_μB_per_formula_unit": 0.0, "dimensions_of_bonding": 3, "is_polar": true, "nearest_neighbours_Å": {"C–O": 1.26, "Co–O": 1.72}, "neighbours": {"Co1": "5 O (4 at 1.72 to 1.96 and 1 at 2.34 Å)", "Co2 and Co3": "4 O at 1.73 to 1.95 Å [CoO₄ tetrahedron, uneven bonds, angles 100 to 128°; more O from 2.62 Å]", "C1, C2 and C3": "3 O at 1.26 to 1.30 Å", "O1 and O8": "2 Co at 1.72 to 1.74 Å (162 to 178° apart)", "O2, O3, O4, O5, O6, O7, O9 and O11": "1 C at 1.26 to 1.30 Å and 1 Co at 1.87 to 1.96 Å (C–O–Co 102 to 133°)", "O10": "1 C at 1.30 Å and 2 Co at 1.95 and 2.34 Å"}, "shortest_distances_of_other_pairs_Å": {"Co–C": 2.53, "Co–Co": 3.42}, "lowest_mixture_of_other_formulas": [{"formula": "CoCO3", "space_group": "R-3c", "share_of_atoms": 0.909, "formation_energy_eV_per_atom": -1.523, "structure_is_from": "the Materials Project"}, {"formula": "O2", "share_of_atoms": 0.091}], "energy_above_that_mixture_meV_per_atom": 152}, "structure": {"cell": {"a": 13.144, "b": 8.071, "c": 10.303, "beta": 88.66}, "sites": [["Co", "4c", -0.0045, 0, 0.1671], ["Co", "4c", 0.1573, 0.4956, 0.6069], ["Co", "4c", 0.1922, 0.5301, 0.2779], ["C", "4c", -0.0156, 0.3381, 0.7355], ["C", "4c", 0.1392, 0.813, 0.7328], ["C", "4c", 0.1813, 0.8492, 0.2381], ["O", "2a", 0, -0.0042, 0], ["O", "4c", 0.0369, 0.2089, 0.7565], ["O", "4c", 0.0234, 0.4533, 0.6621], ["O", "4c", 0.1049, 0.3569, 0.2162], ["O", "4c", 0.0419, 0.8053, 0.733], ["O", "4c", 0.1366, 0.9858, 0.2233], ["O", "4c", 0.1514, 0.7147, 0.1813], ["O", "4c", 0.1947, 0.5084, 0.4456], ["O", "4c", 0.1969, 0.7008, 0.6878], ["O", "4c", 0.1762, 0.9471, 0.784], ["O", "4c", 0.2412, 0.333, 0.6881]], "relaxed_in": "r²SCAN+U (U = 2.3 eV on Co)", "before_relaxation": {"source": "a calculated one from the Materials Project", "space_group": "C2", "cell": {"a": 14.58, "b": 8.333, "c": 8.229, "beta": 92.67}, "sites": [["Co", "4c", 0.0003, 0, 0.2162], ["Co", "4c", 0.1623, 0.501, 0.6706], ["Co", "4c", 0.1672, 0.4956, 0.2373], ["C", "4c", 0.0034, 0.3356, 0.7684], ["C", "4c", 0.167, 0.8312, 0.7699], ["C", "4c", 0.171, 0.8294, 0.232], ["O", "2a", 0, 0.0028, 0], ["O", "4c", 0.0388, 0.2056, 0.7136], ["O", "4c", 0.0488, 0.4684, 0.7686], ["O", "4c", 0.0789, 0.335, 0.177], ["O", "4c", 0.0839, 0.8465, 0.7103], ["O", "4c", 0.1221, 0.9455, 0.2848], ["O", "4c", 0.1315, 0.703, 0.1652], ["O", "4c", 0.1683, 0.5002, 0.4565], ["O", "4c", 0.2077, 0.694, 0.7671], ["O", "4c", 0.2118, 0.9532, 0.832], ["O", "4c", 0.2411, 0.3337, 0.7549]]}}, "notes_on_the_results": {"notes": ["DFT reaches this structure both by itself and after a learned potential has taken the relaxation's first steps. No distortion of lower symmetry was looked for, except any that an order of spins or orbitals brings, so the crystal may be unstable against one.", "The crystal's relaxation moved far from the starting structure.", "Through its 5 O, Co1 shares an edge with 1 C, and corners with 2 Co (Co–O–Co 148 to 178°) and 2 C. Through its 4 O, Co2 shares corners with 1 Co (Co–O–Co 162°) and 3 C. Through its 4 O, Co3 shares corners with 2 Co (Co–O–Co 148 to 162°) and 3 C. Through their 3 O, C1 and C3 each share corners with 3 Co. Through its 3 O, C2 shares an edge with 1 Co, and corners with 2 Co.", "No other structure of this formula was found to lie lower.", "Occupations of the d shells' natural orbitals, out of 1 for each spin, with U = 2.3 eV on Co: Co1, majority 1.00, 0.99 × 3, 0.98 and minority 1.00, 0.33, 0.28, 0.21, 0.17; Co2, majority 1.00 × 2, 0.99 × 2, 0.98 and minority 0.99, 0.35, 0.27, 0.24, 0.13; Co3, majority 1.00 × 2, 0.99 × 2, 0.98 and minority 1.00, 0.35, 0.25, 0.23, 0.15.", "The electrons with a U may settle in several states, and this is the lowest that a search found in this cell.", "The band gap is indirect, from Γ to the zone-boundary point k = (0.5, 0.5, 0). The least direct gap lies at the zone-boundary point k = (0.5, 0.5, 0). Here k is in the reciprocal axes of the conventional cell."]}, "run_times": {"relaxation_and_ground_state": ["The learned potential PET-OMat, first guess at the structure, which DFT may not use (33 atoms): 20 s on 4 vCPUs (AMD EPYC).", "r²SCAN+U single point, 88 runs (spin-polarised): from 15 s (33 atoms, 18 k-points, light settings) to 91 s (33 atoms, 72 k-points) on 16 vCPUs (AMD EPYC), summing to 51 min.", "r²SCAN+U single point (33 atoms, 18 k-points, light settings): 34 s on 4 vCPUs (AMD EPYC).", "r²SCAN+U search for the lowest filling of the orbitals, 3 runs (33 atoms, spin-polarised, light settings): from 7.7 min (9 k-points) to 27 min (6 k-points) on 4 vCPUs (AMD EPYC), summing to 46 min.", "r²SCAN+U search for the lowest filling of the orbitals (33 atoms, 9 k-points, spin-polarised, light settings): 50 s on 16 vCPUs (AMD EPYC).", "r²SCAN+U relaxation, 13 runs (spin-polarised): from 20 s (33 atoms, 16 k-points, 2 steps) to 4.7 min (66 atoms, 12 k-points, 23 steps) on 16 vCPUs (AMD EPYC), summing to 20 min.", "r²SCAN+U relaxation, unconverged (33 atoms, 18 k-points, spin-polarised, 31 steps): 6.1 min on 16 vCPUs (AMD EPYC).", "r²SCAN+U single point with band energies, 2 runs (33 atoms, 75 k-points, spin-polarised): 83 s (bands at 23 k-points) and 2.2 min (bands at 82 k-points) on 16 vCPUs (AMD EPYC).", "Together these used 25 vCPU-hours."]}}